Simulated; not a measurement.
{"formula": "KUO2S", "space_group": "P4mm", "property": "electric field gradients and quadrupole couplings", "method": {"name": "r²SCAN", "program": "dft", "known_error": "In our tests on 74 crystals, none a known magnet or with a U, 83 quadrupole couplings lay typically 10% from the measured ones, but small ones can be far off, and in four salts with nearly degenerate d orbitals Fe's Mössbauer splittings were mostly 1.6 to 3 times too large."}, "notes": ["The gradients are for atoms at rest. Vzz is the tensor's principal value of largest size. A coupling is the size of eQVzz/h, for the isotope's tabulated quadrupole moment Q (Stone, IAEA, INDC(NDS)-0833, 2021).", "Spin–orbit coupling is left out, which can move the gradients at and beside U. In our tests it moved some heavy elements' by next to nothing, and Bi's in Bi₂Se₃ by over half.", "The gradients are those of the magnetic state, whose order, uneven filling of the orbitals or slight distortion can give a site a gradient or an asymmetry that the structure's symmetry forbids. Where it makes a site's atoms differ, the largest is given. An NQR line leaves out the hyperfine field of that order, which would split it.", "The remaining notes are on the crystal's structure and ground state.", "A partly filled 5f shell has several states in r²SCAN, and a calculation can end in one that is up to 0.1 eV per atom above the lowest, with another gap and another ranking of the magnetic orders.", "The ground state's moments on uranium are the spins alone, without the orbital moments that spin–orbit coupling brings. The real moments on uranium, and their order, may be quite different, or they may vanish.", "r²SCAN puts the filled 5f levels of uranium too high and the empty ones too low, so the real gap may be much wider than r²SCAN's, as it was by 1.5 to 2 eV in our tests of three dioxides.", "With spin–orbit coupling a gap in r²SCAN is usually too narrow, so it needn't be nearer the real one than the gap without.", "r²SCAN can choose the wrong magnetic order, or give one to a crystal that really has none."], "structure": {"cell": {"a": 4.259, "c": 5.401}, "sites": [["K", "1a", 0, 0, 0], ["U", "1b", 0.5, 0.5, 0.4247], ["O", "2c", 0.5, 0, 0.4053], ["S", "1b", 0.5, 0.5, 0.9191]], "relaxed_in": "r²SCAN", "starting_structure": "a calculated one from the Alexandria database"}, "values": {"sites": {"K": {"Vzz_1e21_V_per_m2": 3.12, "asymmetry": 0.0, "Vzz_axis": "along c", "isotope": "39K", "quadrupole_coupling_size_MHz": 4.54, "highest_NQR_line_MHz": 2.27}, "U": {"Vzz_1e21_V_per_m2": null}, "O": {"Vzz_1e21_V_per_m2": -2.24, "asymmetry": 0.61, "isotope": "17O", "quadrupole_coupling_size_MHz": 1.39, "highest_NQR_line_MHz": 0.391}, "S": {"Vzz_1e21_V_per_m2": 4.28, "asymmetry": 0.0, "isotope": "33S", "quadrupole_coupling_size_MHz": 7.18, "highest_NQR_line_MHz": 3.59}}}, "ground_state": {"method": "r²SCAN", "program": "dft", "energy_above_hull_meV_per_atom": 38, "magnetic_order": "antiferromagnetic"}, "notes_on_the_results": {"notes": ["In 10²¹ V/m², Vzz comes out as +47.5 (asymmetry 0.00) at U. That isn't given as a value, since the f shell may be partly filled, and this calculation can't be relied on for which of its orbitals are filled."]}, "run_times": {"this_property": ["r²SCAN single point with electric field gradients (10 atoms, 200 k-points, spin-polarised): 1.8 min on 4 vCPUs (Intel Xeon)."]}}